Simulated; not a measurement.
{"material": "Hf(0001) on YVO₄(110) (zircon structure)", "family": "metal films on ceramics with which they would react", "design": {"metal": "Hf(0001)", "substrate": "YVO4(110)"}, "interface": "Hf(0001) on YVO₄(110) (zircon structure)", "metal_structure": "hcp", "model": "A clean film on a clean face, at 0 K. It is strained to a common cell with at least six of its atoms to a layer, and never to a smaller one or a multiple of that, even where the two lattices match, so it usually meets the face at many different sites. The work of adhesion is the work to part them, or twice the metal's surface energy if that is less. The contact angle follows from it by the Young–Dupré equation.", "method": "r²SCAN+rVV10 with PAW at 450 eV, in the DFT code. The learned potential PET-MAD searched for the face's reconstruction and the film's placing, and DFT relaxed the lowest that it found, with the ceramic's lower half held and the film's outer layers rigid. There is no dipole correction. Each material's crystal and surface energy, and an insulator's band edges, were calculated once beforehand, and aren't among this design's timed runs.", "check_against_measurements": {"summary": "This method failed its check. On 45 pairs that would react, changes in the work of adhesion were 1.3 J/m² from those of liquid drops, mostly read at second hand, where 0.45 was allowed and predicting none gives 0.94. Under half of the large changes had the right sign. The drops' works were divided by 0.78, for temperature. A real drop lies on the products of its reaction, while this film lies on the unreacted crystal. The angle was not scored, and the height and any barrier are unchecked.", "properties": {}}, "warnings": ["A barrier below about 1 eV may be no barrier at all, since r²SCAN's Fermi level stops near its own conduction edge, which lies up to 0.8 eV below HSE06's.", "There is no Hubbard U, and no spin unless the metal is a magnet, so electrons that pass to the oxide's cations are poorly described."], "caution": "Some of these results are doubtful; see the notes after them.", "work_of_adhesion_J_per_m2": 2.33, "work_to_part_J_per_m2": 2.33, "work_to_part_before_sides_relax_J_per_m2": 4.87, "work_to_part_by_PET_MAD_J_per_m2": 2.11, "given_back_as_sides_relax_J_per_m2": {"film": 0.22, "ceramic": 2.32}, "contact_angle_degrees": 86, "metal_surface_energy_J_per_m2": 2.17, "ceramic_surface_energy_mean_of_both_faces_J_per_m2": 1.07, "first_layer_above_highest_ceramic_atom_angstrom": 0.89, "first_layer_to_nearest_ceramic_atom": {"Hf–O": {"least_angstrom": 2.04, "mean_angstrom": 2.18, "film_atoms": 14, "film_atoms_near_the_least": 13, "near_means_within_angstrom": 0.35}, "Hf–Y": {"least_angstrom": 3.14, "mean_angstrom": 3.56, "film_atoms": 14, "film_atoms_near_the_least": 9, "near_means_within_angstrom": 0.35}, "Hf–V": {"least_angstrom": 2.94, "mean_angstrom": 3.17, "film_atoms": 14, "film_atoms_near_the_least": 11, "near_means_within_angstrom": 0.35}}, "in_the_top_angstrom_of_a_cell_of_the_bare_face": "2 O and 1 V", "area_angstrom2": 126.0, "film_principal_strains": [0.0626, -0.0361], "angle_as_laid_between_film_shortest_in_plane_bond_and_face_shortest_repeat_degrees": 0.0, "k_mesh": [4, 2, 1], "electron_barrier_with_HSE06_edges_eV": 0.28, "ceramic_HSE06_gap_on_its_mesh_eV": 4.5, "barrier_range_over_the_middle_atoms_eV": 0.7, "barrier_definition": "The bulk's HSE06 conduction edge, lined up on the electrostatic potential at the slab's middle atoms, less the slab's r²SCAN+rVV10 Fermi level. The range is the span of those atoms' line-ups. That span is between single sites of a thin, relaxed slab, and isn't the mean's error. In 173 test designs the innermost atoms alone moved the mean by at most about 0.25 eV.", "bulk_HSE06_and_r2SCAN_edges_seconds_on_16_CPUs": 278, "crystals": ["YVO₄ is indexed in I41/amd, with a = 7.105 Å, c = 6.272 Å, as DFT relaxed it. It started from the Crystallography Open Database's entry 9009764, which PET-MAD relaxed first."], "structure_relaxed_by_PET_MAD": {"cell_angstrom": [[3.321, 5.32, 0.0], [-17.046, 10.641, 0.0], [0.0, 0.0, 29.674]], "elements": ["O", "O", "O", "O", "O", "O", "O", "O", "Y", "Y", "Y", "Y", "V", "V", "V", "V", "O", "O", "O", "O", "O", "O", "O", "O", "O", "O", "O", "O", "O", "O", "O", "O", "Y", "Y", "Y", "Y", "V", "V", "V", "V", "O", "O", "O", "O", "O", "O", "O", "O", "O", "O", "O", "O", "O", "O", "O", "O", "Y", "Y", "Y", "Y", "V", "V", "V", "V", "O", "O", "O", "O", "O", "O", "O", "O", "O", "O", "O", "O", "O", "O", "O", "O", "Y", "Y", "Y", "Y", "V", "V", "V", "V", "O", "O", "O", "O", "O", "O", "O", "O", "Hf", "Hf", "Hf", "Hf", "Hf", "Hf", "Hf", "Hf", "Hf", "Hf", "Hf", "Hf", "Hf", "Hf", "Hf", "Hf", "Hf", "Hf", "Hf", "Hf", "Hf", "Hf", "Hf", "Hf", "Hf", "Hf", "Hf", "Hf", "Hf", "Hf", "Hf", "Hf", "Hf", "Hf", "Hf", "Hf", "Hf", "Hf", "Hf", "Hf", "Hf", "Hf", "Hf", "Hf", "Hf", "Hf", "Hf", "Hf", "Hf", "Hf", "Hf", "Hf", "Hf", "Hf", "Hf", "Hf"], "positions_angstrom": [[-5.544, 6.772, 5.5], [-8.145, 12.093, 5.5], [-14.067, 12.093, 5.5], [0.378, 6.772, 5.5], [-8.184, 9.192, 5.501], [-14.107, 9.192, 5.501], [0.339, 3.871, 5.501], [-5.583, 3.871, 5.501], [-9.826, 7.982, 6.578], [-12.427, 13.302, 6.578], [-1.302, 2.661, 6.578], [-3.903, 7.982, 6.578], [-5.565, 5.322, 6.372], [-8.166, 10.643, 6.372], [-14.088, 10.643, 6.372], [0.357, 5.322, 6.372], [-4.14, 5.684, 7.326], [-6.742, 11.004, 7.326], [-12.664, 11.004, 7.326], [1.782, 5.684, 7.326], [-9.593, 10.28, 7.323], [-15.515, 10.28, 7.323], [-1.069, 4.96, 7.323], [-6.992, 4.96, 7.323], [-8.25, 7.56, 8.087], [-10.851, 12.881, 8.087], [0.273, 2.24, 8.087], [-2.328, 7.56, 8.087], [-5.48, 8.402, 8.085], [-11.402, 8.402, 8.085], [-14.003, 13.722, 8.085], [-2.879, 3.082, 8.085], [-5.204, 10.641, 8.95], [-11.126, 10.641, 8.95], [3.319, 5.32, 8.95], [-2.603, 5.32, 8.95], [-6.864, 7.98, 9.0], [-9.465, 13.301, 9.0], [1.659, 2.66, 9.0], [-0.942, 7.98, 9.0], [-6.653, 6.565, 9.915], [-9.255, 11.886, 9.915], [-15.177, 11.886, 9.915], [-0.731, 6.565, 9.915], [-7.072, 9.396, 9.915], [-12.994, 9.396, 9.915], [1.451, 4.076, 9.915], [-4.471, 4.076, 9.915], [-10.068, 9.389, 10.559], [-12.652, 14.731, 10.65], [-1.486, 4.129, 10.592], [-4.044, 9.399, 10.547], [-3.657, 6.573, 10.575], [-9.646, 6.54, 10.566], [-12.243, 11.854, 10.632], [-1.088, 1.239, 10.557], [-5.523, 5.352, 11.488], [-8.224, 10.59, 11.498], [-14.108, 10.609, 11.596], [0.398, 5.37, 11.545], [-9.932, 7.946, 11.447], [-12.456, 13.282, 11.52], [-1.211, 2.69, 11.432], [-3.86, 7.998, 11.465], [-8.624, 8.401, 12.457], [-11.105, 13.722, 12.467], [0.148, 3.153, 12.349], [-2.526, 8.427, 12.471], [-5.276, 7.582, 12.331], [-11.294, 7.459, 12.355], [-13.78, 12.799, 12.504], [-2.505, 2.248, 12.454], [-6.597, 10.094, 13.115], [-12.545, 10.049, 13.338], [1.899, 4.914, 13.334], [-4.035, 5.163, 13.253], [-7.143, 5.718, 13.133], [-9.732, 10.927, 13.297], [-15.662, 11.098, 13.441], [-1.185, 5.998, 13.274], [-6.942, 7.93, 13.659], [-9.524, 13.126, 13.875], [1.654, 2.74, 13.867], [-0.731, 8.336, 13.717], [-5.205, 10.574, 14.048], [-11.107, 10.414, 14.265], [3.214, 5.512, 14.357], [-2.604, 5.846, 14.223], [-7.249, 9.154, 15.635], [-10.89, 8.665, 15.042], [-13.38, 14.358, 15.283], [-2.424, 4.219, 15.299], [-8.804, 6.683, 15.222], [-11.404, 12.101, 15.074], [-0.407, 1.918, 14.994], [-3.958, 6.981, 15.457], [-13.186, 12.35, 16.357], [-11.683, 15.127, 16.517], [-14.755, 15.065, 16.856], [-17.907, 15.741, 16.582], [-13.052, 17.802, 16.829], [-16.071, 18.302, 16.468], [-19.385, 18.429, 16.619], [-22.478, 18.856, 16.462], [-17.806, 21.166, 16.642], [-21.094, 21.561, 16.718], [-24.244, 21.764, 16.569], [-27.303, 22.309, 16.856], [-22.804, 24.543, 16.324], [-25.718, 24.942, 16.874], [-11.567, 13.21, 18.964], [-9.93, 15.877, 19.001], [-13.059, 15.978, 19.2], [-16.23, 16.516, 19.051], [-14.674, 13.297, 19.172], [-14.542, 19.161, 19.012], [-17.688, 19.306, 19.066], [-20.85, 19.669, 19.043], [-19.416, 16.694, 19.089], [-19.268, 22.418, 19.044], [-22.435, 22.812, 19.067], [-25.482, 23.062, 19.156], [-23.985, 20.081, 19.154], [-23.77, 25.704, 19.098], [-13.332, 12.143, 21.661], [-11.671, 14.803, 21.661], [-14.818, 15.183, 21.661], [-17.965, 15.563, 21.661], [-13.158, 17.844, 21.661], [-16.304, 18.224, 21.661], [-19.451, 18.604, 21.661], [-22.598, 18.984, 21.661], [-17.791, 21.264, 21.661], [-20.938, 21.644, 21.661], [-24.085, 22.024, 21.661], [-27.231, 22.404, 21.661], [-22.424, 24.684, 21.661], [-25.571, 25.064, 21.661], [-11.729, 12.903, 24.174], [-10.069, 15.564, 24.174], [-13.216, 15.944, 24.174], [-16.363, 16.324, 24.174], [-14.876, 13.283, 24.174], [-14.702, 18.984, 24.174], [-17.849, 19.364, 24.174], [-20.996, 19.744, 24.174], [-19.51, 16.704, 24.174], [-19.335, 22.404, 24.174], [-22.482, 22.784, 24.174], [-25.629, 23.164, 24.174], [-24.143, 20.124, 24.174], [-23.968, 25.824, 24.174]]}, "structure_relaxed_by_DFT": {"cell_angstrom": [[3.321, 5.32, 0.0], [-17.046, 10.641, 0.0], [0.0, 0.0, 29.674]], "elements": ["O", "O", "O", "O", "O", "O", "O", "O", "Y", "Y", "Y", "Y", "V", "V", "V", "V", "O", "O", "O", "O", "O", "O", "O", "O", "O", "O", "O", "O", "O", "O", "O", "O", "Y", "Y", "Y", "Y", "V", "V", "V", "V", "O", "O", "O", "O", "O", "O", "O", "O", "O", "O", "O", "O", "O", "O", "O", "O", "Y", "Y", "Y", "Y", "V", "V", "V", "V", "O", "O", "O", "O", "O", "O", "O", "O", "O", "O", "O", "O", "O", "O", "O", "O", "Y", "Y", "Y", "Y", "V", "V", "V", "V", "O", "O", "O", "O", "O", "O", "O", "O", "Hf", "Hf", "Hf", "Hf", "Hf", "Hf", "Hf", "Hf", "Hf", "Hf", "Hf", "Hf", "Hf", "Hf", "Hf", "Hf", "Hf", "Hf", "Hf", "Hf", "Hf", "Hf", "Hf", "Hf", "Hf", "Hf", "Hf", "Hf", "Hf", "Hf", "Hf", "Hf", "Hf", "Hf", "Hf", "Hf", "Hf", "Hf", "Hf", "Hf", "Hf", "Hf", "Hf", "Hf", "Hf", "Hf", "Hf", "Hf", "Hf", "Hf", "Hf", "Hf", "Hf", "Hf", "Hf", "Hf"], "positions_angstrom": [[-5.544, 6.772, 5.5], [-8.145, 12.093, 5.5], [-14.067, 12.093, 5.5], [0.378, 6.772, 5.5], [-8.184, 9.192, 5.501], [-14.107, 9.192, 5.501], [0.339, 3.871, 5.501], [-5.583, 3.871, 5.501], [-9.826, 7.982, 6.578], [-12.427, 13.302, 6.578], [-1.302, 2.661, 6.578], [-3.903, 7.982, 6.578], [-5.565, 5.322, 6.372], [-8.166, 10.643, 6.372], [-14.088, 10.643, 6.372], [0.357, 5.322, 6.372], [-4.14, 5.684, 7.326], [-6.742, 11.004, 7.326], [-12.664, 11.004, 7.326], [1.782, 5.684, 7.326], [-9.593, 10.28, 7.323], [-15.515, 10.28, 7.323], [-1.069, 4.96, 7.323], [-6.992, 4.96, 7.323], [-8.25, 7.56, 8.087], [-10.851, 12.881, 8.087], [0.273, 2.24, 8.087], [-2.328, 7.56, 8.087], [-5.48, 8.402, 8.085], [-11.402, 8.402, 8.085], [-14.003, 13.722, 8.085], [-2.879, 3.082, 8.085], [-5.204, 10.641, 8.95], [-11.126, 10.641, 8.95], [3.319, 5.32, 8.95], [-2.603, 5.32, 8.95], [-6.864, 7.98, 9.0], [-9.465, 13.301, 9.0], [1.659, 2.66, 9.0], [-0.942, 7.98, 9.0], [-6.653, 6.565, 9.915], [-9.255, 11.886, 9.915], [-15.177, 11.886, 9.915], [-0.731, 6.565, 9.915], [-7.072, 9.396, 9.915], [-12.994, 9.396, 9.915], [1.451, 4.076, 9.915], [-4.471, 4.076, 9.915], [-10.067, 9.4, 10.524], [-12.652, 14.727, 10.569], [-1.489, 4.117, 10.538], [-4.066, 9.407, 10.516], [-3.678, 6.578, 10.529], [-9.645, 6.532, 10.533], [-12.226, 11.856, 10.563], [-1.068, 1.233, 10.526], [-5.517, 5.345, 11.529], [-8.216, 10.592, 11.514], [-14.098, 10.631, 11.554], [0.413, 5.389, 11.565], [-9.924, 7.95, 11.41], [-12.432, 13.29, 11.451], [-1.19, 2.694, 11.396], [-3.882, 7.999, 11.434], [-8.603, 8.407, 12.405], [-11.068, 13.738, 12.374], [0.179, 3.179, 12.29], [-2.541, 8.426, 12.425], [-5.305, 7.588, 12.306], [-11.282, 7.47, 12.33], [-13.747, 12.824, 12.442], [-2.479, 2.246, 12.425], [-6.637, 10.094, 13.154], [-12.574, 10.11, 13.296], [1.924, 4.904, 13.358], [-4.018, 5.145, 13.213], [-7.143, 5.642, 13.157], [-9.737, 10.962, 13.262], [-15.644, 11.092, 13.211], [-1.214, 5.996, 13.131], [-6.983, 7.833, 13.659], [-9.528, 13.177, 13.83], [1.68, 2.742, 13.828], [-0.724, 8.356, 13.665], [-5.23, 10.489, 14.072], [-11.138, 10.468, 14.192], [3.364, 5.461, 14.254], [-2.541, 5.862, 14.208], [-7.218, 9.078, 15.661], [-10.85, 8.759, 14.949], [-13.413, 14.307, 15.245], [-2.494, 4.187, 15.27], [-8.835, 6.699, 15.204], [-11.432, 12.156, 14.979], [-0.314, 1.842, 14.826], [-3.878, 6.934, 15.371], [-13.201, 12.283, 16.312], [-11.693, 15.058, 16.492], [-14.817, 15.026, 16.796], [-17.918, 15.662, 16.53], [-13.119, 17.767, 16.696], [-16.193, 18.314, 16.485], [-19.341, 18.396, 16.569], [-22.387, 18.869, 16.303], [-17.872, 21.153, 16.575], [-21.036, 21.548, 16.706], [-24.178, 21.724, 16.447], [-27.268, 22.413, 16.725], [-22.838, 24.591, 16.272], [-25.71, 25.006, 16.796], [-11.574, 13.13, 18.902], [-9.948, 15.815, 18.961], [-13.089, 15.949, 19.083], [-16.239, 16.524, 18.968], [-14.646, 13.227, 19.04], [-14.522, 19.135, 18.94], [-17.656, 19.322, 18.994], [-20.819, 19.644, 18.969], [-19.4, 16.68, 19.007], [-19.234, 22.451, 18.977], [-22.429, 22.864, 19.006], [-25.414, 23.069, 19.019], [-23.943, 20.1, 19.068], [-23.776, 25.793, 18.996], [-13.365, 12.095, 21.54], [-11.705, 14.755, 21.54], [-14.852, 15.135, 21.54], [-17.999, 15.515, 21.54], [-13.191, 17.795, 21.54], [-16.338, 18.175, 21.54], [-19.485, 18.555, 21.54], [-22.632, 18.935, 21.54], [-17.824, 21.216, 21.54], [-20.971, 21.596, 21.54], [-24.118, 21.976, 21.54], [-27.265, 22.356, 21.54], [-22.458, 24.636, 21.54], [-25.604, 25.016, 21.54], [-11.763, 12.855, 24.053], [-10.102, 15.515, 24.053], [-13.249, 15.895, 24.053], [-16.396, 16.275, 24.053], [-14.91, 13.235, 24.053], [-14.736, 18.935, 24.053], [-17.883, 19.315, 24.053], [-21.029, 19.695, 24.053], [-19.543, 16.655, 24.053], [-19.369, 22.356, 24.053], [-22.516, 22.736, 24.053], [-25.663, 23.116, 24.053], [-24.176, 20.076, 24.053], [-24.002, 25.776, 24.053]]}, "notes_on_the_results": {"warnings": ["This interface has reacted: the film has pulled 1 O out of place, breaking each one's shortest bond to the ceramic. So these works are not those of an intact interface.", "The ceramic's top, from which the height is taken, is at its highest O, and 0.68 Å above the bare face's. Of the atoms in its outer 1 Å, 5 of 8 O have risen by 0.22 to 0.68 Å, 2 of 4 V have risen by 0.10 to 0.15 Å and 1 of 8 O has sunk by 0.15 Å. The rest have kept their heights within 0.1 Å.", "The ceramic itself would cleave for less than the work of adhesion, at 2.15 J/m².", "By PET-MAD's energies of known phases, these two would react, by 0.57 eV an atom. This is their contact before any new phase has grown."]}, "run_times": ["search of a film's placings with PET-MAD (152 atoms): 270 s on 16 vCPUs (AMD EPYC).", "r²SCAN+rVV10 relaxation of a slab, 6 runs (56 to 152 atoms): 52 to 2,334 s each on 16 vCPUs (AMD EPYC, Intel Xeon).", "r²SCAN+rVV10 levels of a slab (152 atoms): 428 s on 16 vCPUs (Intel Xeon)."]}